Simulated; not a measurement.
{"formula": "LiMnFeF6", "space_group": "P321", "property": "surface energy and band edges", "of": {"face": "(1 0 -1 0)", "termination": "half a plane of F, with half a plane of F at 0.67 Å and F at 0.96 Å beneath it as cut"}, "method": {"name": "r²SCAN+U (U = 1.7 eV on Mn and 2.5 eV on Fe) on a slab, with HSE06 for the band edges that are marked so", "program": "dft", "known_error": "Magnets with a gap are untested, and on ten faces of other crystals ionisation energies were on average 0.8 eV too low in r²SCAN and 0.4 eV off in HSE06, and up to 1.7 and 1.1 too low. No slab in those tests had a U."}, "notes": ["The slab was started in the crystal's magnetic order, and no other was tried at the face.", "The band edges are the crystal's own, and leave out the face's states in the gap.", "The moments are sizes, for each element's outermost atoms, however deep those lie. Each is within a sphere whose radius is about 0.4 of its atom's shortest bond, so a change in that bond at the face changes the value by that alone.", "The cut isn't flat, but goes round some atoms.", "The cut breaks 9.7 Li–F (2.08 to 2.15 Å) and 9.7 Mn–F (2.07 to 2.12 Å) bonds per nm², for the two new faces together.", "With a U, the d or f electrons at a face may have several states, and no other was sought.", "The slab is bare and stoichiometric. A learned potential (PET-OMat) chose its cut and starting positions, from which r²SCAN+U relaxed it, with its middle held. A reconstruction may have been missed.", "The remaining notes are on the crystal's structure and ground state.", "In our tests on five chlorides and bromides, the gap in r²SCAN with a U was up to 1.5 eV too narrow. We have tested no fluoride, whose gap may be several eV too narrow.", "r²SCAN+U can choose the wrong magnetic order, or give one to a crystal that really has none."], "caution": "The crystal's structure or ground state is in some doubt; see the notes after the results.", "values": {"surface_energy_J_per_m2": 0.71, "ionisation_energy_eV": 7.53, "electron_affinity_eV": 5.46, "ionisation_energy_hse06_eV": 8.29, "electron_affinity_hse06_eV": 5.13, "gap_at_face_eV": 1.9, "filled_surface_states_above_valence_top_eV": 0.18, "tensile_surface_stress_averaged_over_directions_N_per_m": -0.6, "outer_atoms_move_out_from_slab_middle_A": {"F": -0.52}, "moment_within_spheres_of_topmost_atoms_μB": {"Mn": 4.1, "Fe": 3.97}, "their_moment_within_spheres_in_the_crystal_μB": {"Mn": 4.21, "Fe": 4.06}}, "structure": {"cell": {"a": 8.715, "c": 4.721}, "sites": [["Li", "3e", 0.2959, 0, 0], ["Mn", "3f", 0.6367, 0, 0.5], ["Fe", "1b", 0, 0, 0.5], ["Fe", "2d", "1/3", "2/3", 0.9997], ["F", "6g", 0.0993, 0.8849, 0.7271], ["F", "6g", 0.1213, 0.5415, 0.7697], ["F", "6g", 0.2213, 0.7689, 0.2265]], "relaxed_in": "r²SCAN+U (U = 1.7 eV on Mn and 2.5 eV on Fe)", "starting_structure": "a calculated one from the Materials Project", "slab": {"atoms": 81, "thickness_A": 22.6, "surface_cell": {"a": 4.72, "b": 8.71, "gamma": 90.0}}}, "ground_state": {"method": "r²SCAN+U", "program": "dft", "energy_above_hull_meV_per_atom": 12, "magnetic_order": "ferrimagnetic"}, "notes_on_the_results": {"notes": ["Relaxing forms new Mn–F bonds of 2.12 Å in place of severed ones.", "The remaining notes are on the crystal's structure and ground state.", "The crystal lies 12 meV per atom above another structure of this formula, one from the Materials Project in space group P321 too but with its atoms arranged differently."]}, "run_times": {"this_property": ["The learned potential PET-OMat, first guess at the structure, which DFT may not use (27 atoms): 7 s on 4 vCPUs (Intel Xeon).", "The learned potential PET-OMat, screening and relaxations of candidate slabs, 7 runs: from 12 s (at most 96 atoms) to 12 min (at most 200 atoms, 9 faces) on 16 vCPUs (AMD EPYC), summing to 24 min.", "r²SCAN+U single point, 13 runs (spin-polarised): from 22 s (54 atoms, 6 k-points, cell with vacuum) to 22 min (135 atoms, 48 k-points, cell with vacuum) on 16 vCPUs, summing to 69 min.", "r²SCAN+U single point, 4 runs (spin-polarised): from 35 s (27 atoms, 60 k-points) to 6.3 min (81 atoms, 10 k-points, cell with vacuum) on 4 vCPUs, summing to 9.0 min.", "r²SCAN+U single point, 3 runs (spin-polarised, cell with vacuum): from 13 min (135 atoms, 42 k-points) to 41 min (162 atoms, 36 k-points) on 32 vCPUs, summing to 84 min.", "r²SCAN+U single point, 2 runs (27 atoms, spin-polarised): 13 s (714 k-points) and 14 s (756 k-points) on one H100 GPU.", "r²SCAN+U relaxation in a fixed cell, 4 runs (8 k-points, spin-polarised, cell with vacuum): from 69 s (54 atoms, 6 steps) to 4.5 min (135 atoms, 6 steps) on 16 vCPUs, summing to 9.9 min.", "r²SCAN+U single point with band energies, 2 runs (bands at 22 k-points, spin-polarised, cell with vacuum): 2.6 min (81 atoms, 15 k-points) and 4.1 min (135 atoms, 10 k-points) on 16 vCPUs (AMD EPYC).", "r²SCAN+U single point with band energies (27 atoms, 36 k-points, bands at 1 k-point, spin-polarised): 33 s on 4 vCPUs (Intel Xeon).", "HSE06 single point with band energies (27 atoms, 36 k-points, bands at 5 k-points, spin-polarised): 1.9 min on 16 vCPUs (AMD EPYC).", "HSE06 single point, 2 runs (spin-polarised, cell with vacuum): 2.7 min (81 atoms, 3 k-points) and 2.9 min (54 atoms, 6 k-points) on 16 vCPUs (AMD EPYC).", "Together these used 77 vCPU-hours and 27 s of an H100.", "These runs were for 6 cuts of its faces together."]}}